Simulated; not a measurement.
{"formula": "CuAsS2", "space_group": "Pnma", "property": "one free layer's structure and bands, and the energy to peel it off the crystal", "method": {"name": "r²SCAN+rVV10, with HSE06 for the gap that is marked so", "program": "dft", "known_error": "In our tests its exfoliation energies lay within the wide scatter of measurements for three crystals and 35% under the one measurement for a fourth, the gaps of 11 monolayers were on average a fifth narrower than tunnelling spectra give on a substrate (which itself narrows them), and the ionisation energies of three dichalcogenides were within 0.15 eV of the usual values on a substrate, so that with the narrow gaps their affinities came out 0.4 to 0.6 eV too large, while wide-gap BN's ionisation energy was 1.5 eV too small. Those tests were all without HSE06."}, "notes": ["The layer's values leave out spin–orbit coupling.", "The layer was relaxed with about 14 Å of vacuum between its images, keeping its symmetry, and wasn't tested for distortions or unstable vibrations. Its cell is converged to about 0.3% by its stress, with any steps made between relaxations in fixed cells.", "The space group and the ground state are the bulk crystal's, as are the sizes of the errors in the later notes, though their warnings about the method hold for the layer too.", "The remaining notes are on the crystal's structure and ground state.", "r²SCAN+rVV10 puts Cu's and Ag's filled d levels too high, so such a compound's gap is typically 0.6 to 1.1 eV too narrow, and can close."], "caution": "Some of these results are doubtful; see the notes after them.", "values": {"exfoliation_energy_meV_per_Å2": 35.7, "exfoliation_energy_meV_per_atom": 95, "layer_band_gap_eV": 0.4, "layer_gap_is_direct": true, "layer_valence_top_at": "Γ", "layer_conduction_bottom_at": "Γ", "layer_band_gap_hse06_eV": 0.96, "layer_ionisation_energy_eV": 4.65, "layer_electron_affinity_eV": 4.25, "layer_magnetic_order": "none", "layer_thickness_between_outermost_nuclei_Å": 5.01, "layer_strain_when_freed_percent": {"least": -1.6, "greatest": 0.8}, "layer_spacing_in_the_crystal_Å": 7.15, "shortest_contact_between_layers_Å": 3.09}, "structure": {"free_layer": {"layer_group_in_its_standard_setting": "pm2_1b", "cell": {"a": 3.539, "b": 5.935, "gamma": 90.0}, "columns": ["element", "x", "y", "height_Å"], "atoms": [["Cu", 0.0, 0.5016, -1.062], ["Cu", 0.0, 0.0016, 1.062], ["As", 0.5, 0.0054, -2.506], ["As", 0.5, 0.5054, 2.506], ["S", 0.5, 0.3679, -2.245], ["S", 0.0, 0.8795, -1.06], ["S", 0.0, 0.3795, 1.06], ["S", 0.5, 0.8679, 2.245]], "relaxed_in": "r²SCAN+rVV10"}, "bulk_crystal": {"cell": {"a": 5.885, "b": 3.595, "c": 14.305}, "sites": [["Cu", "4c", 0.2448, 0.25, 0.1765], ["As", "4c", 0.2477, 0.25, 0.9298], ["S", "4c", 0.1208, 0.25, 0.5969], ["S", "4c", 0.3635, 0.25, 0.3265]], "relaxed_in": "r²SCAN+rVV10", "starting_structure": "a calculated one from the Alexandria database"}}, "ground_state": {"method": "r²SCAN+rVV10", "program": "dft", "energy_above_hull_meV_per_atom": 47, "magnetic_order": "none"}, "notes_on_the_results": {"notes": ["Where the edges lie is less sure than the gap, since other valleys may come close.", "In HSE06, by the DFT code, at the same positions and without spin–orbit coupling, the layer's gap is 0.96 eV, direct or nearly so. The crystal's gap in HSE06 is 1.16 eV.", "The shortest contact between the crystal's layers is As–S, which may be partly a chemical bond, unlike those in the van der Waals crystals of our tests."]}, "run_times": {"this_property": ["r²SCAN+rVV10 single point, 7 runs (16 atoms, 162 k-points): 9 to 17 s each on 16 vCPUs (AMD EPYC), summing to 89 s.", "r²SCAN+rVV10 single point, 4 runs (8 atoms, 54 k-points, cell with vacuum): from 18 s to 35 s (spin-polarised) on 4 vCPUs (AMD EPYC), summing to 1.7 min.", "r²SCAN+rVV10 relaxation in a fixed cell, 5 runs (8 atoms, 54 k-points, cell with vacuum): from 11 s (5 steps) to 13 s (7 steps) on 16 vCPUs (AMD EPYC), summing to 60 s.", "r²SCAN+rVV10 single point with band energies (8 atoms, 54 k-points, bands at 80 k-points, cell with vacuum): 17 s on 16 vCPUs (AMD EPYC).", "r²SCAN+rVV10 single point with band energies (8 atoms, 54 k-points, bands at 9 k-points, cell with vacuum): 21 s on 4 vCPUs (AMD EPYC).", "HSE06 single point with band energies (8 atoms, 42 k-points, bands at 1 k-point): 22 s on 32 vCPUs (AMD EPYC).", "HSE06 single point (8 atoms, 42 k-points): 23 s on 32 vCPUs (AMD EPYC).", "HSE06 single point with band energies (16 atoms, 64 k-points, bands at 3 k-points): 71 s on 16 vCPUs (AMD EPYC).", "Together these used 96 vCPU-minutes."]}}